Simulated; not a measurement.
{"formula": "VCo2Ga3", "space_group": "P4/mmm", "property": "optical response and colour of a metal", "method": {"name": "r²SCAN", "program": "dft", "known_error": "In our tests on 21 metals, its reflectance near 633 nm missed the measured one by 4 percentage points in the median, but by 19 to 28 in copper, TiN and AuAl₂, and in an earlier test by 38 in VN."}, "notes": ["The spectrum is that of independent particles, without local fields or spin–orbit coupling. The free electrons' damping isn't calculated, but taken as 0.1 eV. The transitions between bands are smeared by 0.1 eV, and their lifetimes, which would smooth peaks and dips, are left out.", "A reflectance is a flat surface's at normal incidence, and the colour is that of its mirror reflection in daylight. They and ε are means over polarisations. The film is free-standing and has that mean ε, and the sunlight is AM1.5G. The sphere is far smaller than the wavelength, and a value for a range is a mean over photon energy.", "These are the figures of the magnetic order that is given, and can change much with that order. The plasma energy and colour can be far off if the moments are false.", "The lowest plasmon is taken as the first energy at which ε₁ rises through zero with an ε₂ under 2, or under 5 if that zero is sharp. The strongest peak of energy loss can lie far higher. Over 8 eV ε₁ often grazes zero, so the plasmon can be many eV wide, and another zero could have counted. Its energy hasn't been tested against measurement.", "The remaining notes are on the crystal's structure and ground state.", "r²SCAN puts the magnetic metals Cr, Fe and Co too low in energy beside many of their compounds, so one that has been made can seem unstable, most of all where that element is among its competing phases.", "r²SCAN can give a metal moments that are too large, or that the real one lacks, and can choose the wrong order."], "values": {"unscreened_plasma_energy_of_free_electrons_eV": 2.83, "least_unscreened_plasma_energy_over_polarisations_eV": 2.21, "polarisation_of_plasmon_and_onset": "across c", "lowest_plasmon_eV": 17.45, "interband_onset_eV": null, "reflectance_percent": {"450 nm": 49, "550 nm": 54, "633 nm": 61, "650 nm": 61}, "permittivity_at_633_nm": {"ε1": -4.4, "ε2": 26}, "interband_ε2": {"0.5 eV": 27, "0.75 eV": 31, "1 eV": 39, "1.25 eV": 43, "1.5 eV": 34, "2 eV": 24, "3 eV": 13, "5 eV": 9.5}, "plasmonic_quality_−ε1/ε2_at_633_nm": 0.17, "colour_CIELAB": {"L*": 79, "a*": 3, "b*": 6, "C*": 7}, "sunlight_absorbed_by_an_opaque_piece_percent": 43, "daylight_through_a_10_nm_film_percent": 23, "width_of_hyperbolic_range_eV": 0.0, "absorption_of_a_small_sphere_in_water_um2_per_um3": {"400 to 700 nm": 15, "700 to 1350 nm": 3.5}, "mean_interband_ε2_from_800_to_2500_nm": 36}, "structure": {"cell": {"a": 2.731, "c": 10.148}, "sites": [["V", "1a", 0, 0, 0], ["Co", "2g", 0, 0, 0.3492], ["Ga", "1d", 0.5, 0.5, 0.5], ["Ga", "2h", 0.5, 0.5, 0.1945]], "relaxed_in": "r²SCAN", "starting_structure": "a calculated one from the Alexandria database"}, "ground_state": {"method": "r²SCAN", "program": "dft", "energy_above_hull_meV_per_atom": 76, "magnetic_order": "antiferromagnetic"}, "notes_on_the_results": {"notes": ["The free electrons' plasma energy is 2.83 eV (3.1 across c and 2.2 along c). The plasmon is given for light polarised across c, where the crystal conducts best. That polarisation's ε₁ first rises through zero at 0.50 eV, but with an ε₂ of 24 that is too damped to count as a plasmon. The lowest zero that is sharp, or has little loss, is the plasmon at 17.45 eV.", "Up to 8 eV, the mean ε₂ of the transitions between bands has local peaks of 43 at 1.2 eV and 14 at 6.1 eV. For light polarised across c, the ε₂ of the transitions between bands is already over 1 at 0.3 eV, the lowest energy that is looked at, so no onset is given. A clear window, in which it stays under 1 just above the plasmon, is looked for only where the plasmon lies under 5 eV.", "At 633 nm, depending on the polarisation, it reflects 59% across c and 64% along c, a contrast of 5 points.", "The absorption of a small sphere of it in water has no strong, clear peak between 0.5 and 5 eV, but rises to 35 μm² per μm³ by 5 eV. The sphere's plasmon needs ε₁ near −3.5 and a small ε₂.", "From 2.48 eV to 3.78 eV, ε₁ is negative for one polarisation and positive for another, and that is the widest of several such stretches. But to count as hyperbolic it has to be larger in size than ε₂ in both, and no such range is 0.05 eV wide. Within that stretch it comes nearest at 2.96 eV, where ε is 2.5 + 12i across c and −4.5 + 14i along c."]}, "run_times": {"this_property": ["r²SCAN single point with independent-particle optics (12 atoms, 588 k-points, 147-point k-mesh for the optics, 166 bands, k·p interpolation between the k-points, spin-polarised): 73 s on 16 vCPUs (Intel Xeon)."]}}